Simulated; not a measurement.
{"formula": "Cu3NbTe2Se2", "space_group": "Cmm2", "property": "refractive index and optical absorption", "method": {"name": "r²SCAN+rVV10 by independent particles, moved to HSE06's gap, without excitons, local fields, phonons or spin–orbit coupling", "program": "dft", "known_error": "In our tests on 54 crystals with direct gaps over 1.2 eV, it missed the refractive index measured below the gap by 3% on average, while Abbe numbers were about a quarter too high, and absorption near the edge was often only half the measured."}, "notes": ["If p, d or f levels of Te form a band edge, spin–orbit coupling mixes them, which can brighten a weak or forbidden transition, though not one that parity forbids, and can shrink the spread between polarisations.", "The onsets share the error of HSE06's gap. In our tests on nine compounds of Cu with an early transition metal, HSE06 was usually too wide, by 0.3 eV on average, and in two such oxides of Ag it was within 0.25.", "Coordinates of k are in the reciprocal axes of the conventional cell.", "The remaining notes are on the crystal's structure and ground state.", "r²SCAN+rVV10 puts Cu's and Ag's filled d levels too high, so such a compound's gap is typically 0.6 to 1.1 eV too narrow, and can close."], "structure": {"cell": {"a": 8.076, "b": 8.251, "c": 5.742}, "sites": [["Cu", "2a", 0, 0, 0], ["Cu", "4c", 0.25, 0.25, 0.4865], ["Nb", "2a", 0, 0, 0.4936], ["Te", "4d", 0.2685, 0, 0.7588], ["Se", "4e", 0, 0.2421, 0.2472]], "relaxed_in": "r²SCAN+rVV10", "starting_structure": "a calculated one from the Materials Project"}, "values": {"refractive_index_at_long_wavelengths": 2.96, "electronic_permittivity": 8.76, "refractive_index_at_589_nm": 3.51, "refractive_index_at_589_nm_by_polarisation": {"along a": 3.65, "along b": 3.42, "along c": 3.46}, "birefringence_at_long_wavelengths": 0.139, "birefringence_at_589_nm": 0.23, "abbe_number": null, "onset_of_direct_absorption_at_1_per_μm_eV": 2.34, "onset_above_band_gap_eV": 0.75, "onset_of_direct_absorption_at_10_per_μm_eV": 2.54, "direct_absorption_at_589_nm_per_μm": 0, "efficiency_of_an_ideal_solar_cell_0.5_μm_thick_by_direct_absorption_percent": 10.8}, "ground_state": {"method": "r²SCAN+rVV10", "program": "dft", "energy_above_hull_meV_per_atom": 2, "magnetic_order": "none"}, "notes_on_the_results": {"notes": ["Every transition is moved up by 0.57 eV, which makes the least direct gap 2.12 eV, as in HSE06. The band gap in HSE06 is 1.60 eV, and without phonons nothing is absorbed between the two.", "The transition across r²SCAN+rVV10's least direct gap, at the zone-boundary point k = (0, 0, 0.5), is weak: its Kane energy 2|p|²/m is 0.07 eV, as a mean over polarisations (0.00 along a, 0.20 along b and 0.00 along c). The first transition at that point whose mean Kane energy is 1 eV or more lies 1.74 eV higher.", "Some polarisation reaches 1 per μm at 2.23 eV, and at 2.38 eV all of them do, a spread of 0.15 eV. By axis, it is first reached at 2.36 eV along a, 2.23 eV along b and 2.38 eV along c.", "Up to 9 eV, the mean ε₂, smoothed, has peaks of 13 at 3.0 eV, 12 at 4.0 eV and 7.6 at 5.8 eV.", "The mean index rises by 0.8309 from 656 to 486 nm, for an Abbe number of 3.0, which doesn't count, since the crystal absorbs at or near those wavelengths.", "Sunlight (AM1.5G) offers 25.6 mA/cm² above the band gap of 1.60 eV, of which a film 500 nm thick on a mirror, with no reflection at its front, absorbs 9.2 by direct transitions. With only the radiative loss of a perfect absorber with that gap, a film's efficiency would be 10.8%. With so indirect a gap a real film also absorbs with a phonon's help, as silicon does, and could be far more efficient.", "Spin–orbit coupling, which is left out, narrows the band gap by 0.08 eV, but hardly changes the least direct one."]}, "run_times": {"this_property": ["HSE06 single point with band energies (8 atoms, 108 k-points, bands at 7 k-points): 44 s on 16 vCPUs (AMD EPYC).", "r²SCAN+rVV10 single point with independent-particle optics, 2 runs (8 atoms, 96 k-points): 38 s (1 k-point for the optics, 20 empty bands) and 6.6 min (41 empty bands) on 4 vCPUs (AMD EPYC).", "Together these used 41 vCPU-minutes."]}}